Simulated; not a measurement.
{"formula": "Mn(SCN)2", "space_group": "C2/m", "property": "one free layer's structure and bands, and the energy to peel it off the crystal", "method": {"name": "r²SCAN+rVV10, with HSE06 for the gap that is marked so", "program": "dft", "known_error": "Layers with moments or a Hubbard U are all but untested against measurement, and in our tests of r²SCAN+rVV10 on others its exfoliation energies lay within the wide scatter of measurements for three crystals and 35% under the one measurement for a fourth, the gaps of 11 monolayers were on average a fifth narrower than tunnelling spectra give on a substrate (which itself narrows them), and the ionisation energies of three dichalcogenides were within 0.15 eV of the usual values on a substrate, so that with the narrow gaps their affinities came out 0.4 to 0.6 eV too large, while wide-gap BN's ionisation energy was 1.5 eV too small. Those tests were all without HSE06."}, "notes": ["The gap is called direct or indirect in the zone of the layer's magnetic cell.", "X lies along the layer's a, and Y along its b.", "Here k is in the reciprocal vectors of the layer's cell.", "The layer's values leave out spin–orbit coupling.", "The free layer keeps the order of spins that it has within the crystal, and no other was tried.", "The shortest contact between the crystal's layers is C–S.", "The layer was relaxed with about 14 Å of vacuum between its images, keeping its symmetry, and wasn't tested for distortions or unstable vibrations. Its cell is converged to about 0.3% by its stress, with any steps made between relaxations in fixed cells.", "The space group and the ground state are the bulk crystal's, as are the sizes of the errors in the later notes, though their warnings about the method hold for the layer too.", "The remaining notes are on the crystal's structure and ground state.", "Without a U, the gap in r²SCAN+rVV10 of a compound with moments on an open d shell can be several times too narrow.", "r²SCAN+rVV10 can choose the wrong magnetic order, or give one to a crystal that really has none."], "caution": "Some of these results are doubtful; see the notes after them.", "values": {"exfoliation_energy_meV_per_Å2": 13.8, "exfoliation_energy_meV_per_atom": 40, "layer_band_gap_eV": 2.28, "layer_gap_is_direct": false, "layer_least_direct_gap_eV": 2.41, "layer_valence_top_at": "a point near k = (0.14, 0.5)", "layer_conduction_bottom_at": "X", "layer_band_gap_hse06_eV": 3.75, "layer_ionisation_energy_eV": 5.85, "layer_electron_affinity_eV": 3.57, "layer_magnetic_order": "antiferromagnetic", "layer_thickness_between_outermost_nuclei_Å": 3.38, "layer_strain_when_freed_percent": {"least": -0.5, "greatest": 0.3}, "layer_spacing_in_the_crystal_Å": 5.95, "shortest_contact_between_layers_Å": 3.58}, "structure": {"free_layer": {"layer_group_in_its_standard_setting": "c2/m11", "cell": {"a": 3.826, "b": 10.683, "gamma": 90.0}, "columns": ["element", "x", "y", "height_Å", "moment_within_its_sphere_μB"], "atoms": [["Mn", 0.0, 0.0, 0.0, 3.94], ["Mn", 0.5, 0.5, 0.0, -3.94], ["C", 0.0, 0.2706, -1.314, 0.01], ["C", 0.5, 0.7706, -1.314, -0.01], ["C", 0.0, 0.7294, 1.314, 0.01], ["C", 0.5, 0.2294, 1.314, -0.01], ["N", 0.0, 0.164, -1.041, -0.02], ["N", 0.5, 0.664, -1.041, 0.02], ["N", 0.0, 0.836, 1.041, -0.02], ["N", 0.5, 0.336, 1.041, 0.02], ["S", 0.0, 0.4192, -1.689, -0.01], ["S", 0.5, 0.9192, -1.689, 0.01], ["S", 0.0, 0.5808, 1.689, -0.01], ["S", 0.5, 0.0808, 1.689, 0.01]], "relaxed_in": "r²SCAN+rVV10"}, "bulk_crystal": {"cell": {"a": 10.653, "b": 3.846, "c": 6.11, "beta": 103.22}, "sites": [["Mn", "2a", 0, 0, 0], ["C", "4i", 0.2424, 0, 0.7802], ["N", "4i", 0.1419, 0, 0.8273], ["S", "4i", 0.3829, 0, 0.7162]], "relaxed_in": "r²SCAN+rVV10", "starting_structure": "a calculated one from the Open Quantum Materials Database"}}, "ground_state": {"method": "r²SCAN+rVV10", "program": "dft", "energy_above_hull_meV_per_atom": 268, "magnetic_order": "antiferromagnetic"}, "notes_on_the_results": {"notes": ["Where the edges lie is less sure than the gap, since other valleys may come close.", "In HSE06, by the DFT code, at the same positions and without spin–orbit coupling, the layer's gap is 3.75 eV. The crystal's gap in HSE06 is 3.70 eV.", "The cell given is the layer's magnetic one, with 2 times the area of its chemical cell."]}, "run_times": {"this_property": ["r²SCAN+rVV10 single point, 7 runs (14 atoms, spin-polarised): from 7 s to 17 s (both of those: 90 k-points) on 4 vCPUs, summing to 91 s.", "r²SCAN+rVV10 single point, 2 runs (14 atoms, spin-polarised): 7 s (90 k-points) and 9 s (18 k-points, cell with vacuum) on 16 vCPUs (AMD EPYC).", "r²SCAN+rVV10 relaxation in a fixed cell, 3 runs (14 atoms, 18 k-points, spin-polarised, cell with vacuum): from 15 s (5 steps) to 28 s (4 steps) on 4 vCPUs, summing to 58 s.", "r²SCAN+rVV10 relaxation in a fixed cell (14 atoms, 18 k-points, spin-polarised, cell with vacuum, 4 steps): 8 s on 16 vCPUs (AMD EPYC).", "r²SCAN+rVV10 single point with band energies, 3 runs (14 atoms, 18 k-points, spin-polarised, cell with vacuum): from 13 s (bands at 29 k-points) to 24 s (bands at 71 k-points) on 16 vCPUs (AMD EPYC), summing to 56 s.", "HSE06 single point with band energies (14 atoms, 10 k-points, bands at 4 k-points, spin-polarised, cell with vacuum): 28 s on 32 vCPUs (AMD EPYC).", "HSE06 single point with band energies (14 atoms, 32 k-points, bands at 5 k-points, spin-polarised): 22 s on 16 vCPUs (AMD EPYC).", "Together these used 52 vCPU-minutes."]}}